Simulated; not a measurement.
{"formula": "Y3Mg3Ir2Pt", "space_group": "P-62m", "property": "electric field gradients and quadrupole couplings", "method": {"name": "r²SCAN", "program": "dft", "known_error": "These runs use's own PAW data, which differ from the ground state's."}, "notes": ["The gradients are for atoms at rest. Vzz is the tensor's principal value of largest size. A coupling is the size of eQVzz/h, for the isotope's tabulated quadrupole moment Q (Stone, IAEA, INDC(NDS)-0833, 2021).", "Spin–orbit coupling is left out, which can move the gradients at and beside Ir and Pt. In our tests it moved some heavy elements' by next to nothing, and Bi's in Bi₂Se₃ by over half.", "We haven't compared a gradient at Pt with measurement, so the known error doesn't cover it."], "caution": "Some of these results are doubtful; see the notes after them.", "values": {"sites": {"Y": {"Vzz_1e21_V_per_m2": 3.33, "asymmetry": 0.58}, "Mg": {"Vzz_1e21_V_per_m2": -0.76, "asymmetry": 0.28, "isotope": "25Mg", "quadrupole_coupling_size_MHz": 3.64, "highest_NQR_line_MHz": 1.08}, "Ir": {"Vzz_1e21_V_per_m2": 16.1, "asymmetry": 0.0, "Vzz_axis": "along c", "isotope": "191Ir", "quadrupole_coupling_size_MHz": 317, "highest_NQR_line_MHz": 158}, "Pt": {"Vzz_1e21_V_per_m2": 6.87, "asymmetry": 0.0}}}, "structure": {"cell": {"a": 7.299, "c": 4.031}, "sites": [["Y", "3f", 0.4132, 0, 0], ["Mg", "3g", 0.7533, 0, 0.5], ["Ir", "2d", "1/3", "2/3", 0.5], ["Pt", "1a", 0, 0, 0]], "relaxed_in": "r²SCAN", "starting_structure": "a calculated one from the Open Quantum Materials Database"}, "ground_state": {"method": "r²SCAN", "program": "dft", "energy_above_hull_meV_per_atom": 0, "magnetic_order": "none"}, "notes_on_the_results": {"notes": ["By Löwdin's projections in the DFT code, Ir's d orbitals hold 8.41 electrons, and dxy + dx²−y² − (dxz + dyz)/2 − dz² is +0.04, with z along the axis of Vzz. These counts move charge from anions to cations, so they compare only between sites with like neighbours, and to about 0.03 electron. A positive imbalance makes Vzz more positive, but uneven p orbitals, which aren't counted, often outweigh it.", "The gradient at Pt is what is left of large parts that cancel.", "The gradient at Ir is less sure than the known error says.", "At Y, Mg and Pt, a coarser mesh of k-points may change the gradient by up to a quarter, or by 0.04 × 10²¹ V/m² where it is small."]}, "run_times": {"this_property": ["r²SCAN single point with electric field gradients (9 atoms, 2,420 k-points): 1.9 min on 4 vCPUs (Intel Xeon).", "r²SCAN single point with electric field gradients on a coarser k-mesh as a check (9 atoms, 1,296 k-points): 82 s on 4 vCPUs (Intel Xeon).", "r²SCAN single point (9 atoms, 588 k-points): 28 s on 4 vCPUs (AMD EPYC).", "Together these used 15 vCPU-minutes."]}}